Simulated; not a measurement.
{"formula": "AgCuPtO4", "space_group": "C2/m", "property": "magnetic ground state among collinear orders", "method": {"name": "r²SCAN", "program": "dft", "known_error": "On oxides and halides that come out as metals without a U in our tests, it told rightly whether a magnet has a net moment or is an antiferromagnet in 25 of 44, and gave moments to 32 of 38 that have no magnetic order. Its competing phases and elements may have used one too. Put on one zero, their energies agreed within 0.13 meV per atom in nine of ten, but about one magnetic run in fifty ended in another state."}, "notes": ["The moments are spins alone, and a site's is that within a sphere whose radius is about 0.4 of its atom's shortest bond.", "A label such as Cu1 counts that element's sites, in the structure's order.", "The values with spin–orbit coupling rest on a further run, with no atom moved and the spins started along c. All the others leave it out.", "r²SCAN binds monovalent Cu in oxides too weakly against divalent Cu and the metal, by about 0.1 eV for each Cu atom in our test against measurement. So it makes Cu₂O unstable against CuO and Cu, though the real one is stable.", "Without a U, r²SCAN can turn an insulating oxide or halide with moments into a metal.", "r²SCAN can give a metal moments that are too large, or that the real one lacks, and can choose the wrong order."], "caution": "Some of these results are doubtful; see the notes after them.", "values": {"magnetic_order": "antiferromagnetic", "kind_of_order_is_decided_in_this_method": true, "net_moment_μB_per_formula_unit": 0.0, "site_moments_μB": {"Cu1": [0.87, -0.87], "O3": [0.13, -0.13], "O1": [0.13, -0.13]}, "with_spin_orbit": {"sizes_of_spin_moments_μB": {"Cu": {"from": 0.0, "to": 0.87}}}, "without_it_on_the_same_k_points": {"sizes_of_spin_moments_μB": {"Cu": {"from": 0.0, "to": 0.87}}}, "list_of_orders": [{"order": "spins opposed in half of the Cu–Cu pairs at 2.91 Å, half at 5.57 Å and half at 5.82 Å", "energy_meV_per_magnetic_atom": -9.7}, {"order": "parallel spins", "energy_meV_per_magnetic_atom": 0}, {"order": "spins opposed in none of the Cu–Cu pairs at 2.91 Å, all at 5.57 Å and none at 5.82 Å", "energy_meV_per_magnetic_atom": 0.4}, {"order": "spins opposed in all of the Cu–Cu pairs at 2.91 Å, none at 5.57 Å and none at 5.82 Å", "energy_meV_per_magnetic_atom": 4.1}]}, "structure": {"cell": {"a": 10.533, "b": 6.314, "c": 5.823, "beta": 119.67}, "sites": [["Ag", "4i", 0.4107, 0, 0.6207], ["Cu", "2a", 0, 0, 0], ["Cu", "2c", 0, 0, 0.5], ["Pt", "4e", 0.25, 0.25, 0], ["O", "4i", 0.2229, 0, 0.1932], ["O", "4i", 0.274, 0, 0.8089], ["O", "8j", 0.0341, 0.2, 0.7651]], "relaxed_in": "r²SCAN", "starting_structure": "a calculated one from the Alexandria database"}, "ground_state": {"method": "r²SCAN", "program": "dft", "energy_above_hull_meV_per_atom": 12}, "notes_on_the_results": {"notes": ["By their coarse meshes of k-points, the list's energies can be several meV off.", "The crystal's relaxation began in space group Imma with 14 atoms in the primitive cell, and didn't keep that symmetry.", "Spins are opposed in all of the Cu1–Cu1 pairs at 5.82 Å and in none at 6.14 Å. The spins form alternating (001) layers, 5.1 Å apart.", "This is the lowest state found from 21 collinear starts. The list's distances and energies, per magnetic atom, are from rougher runs with fewer k-points, on one structure from earlier in the search, far from the final one. The order that ends lowest has all at 5.82 Å opposed. With the two compared states relaxed and with the full k-points, this state lies 130 meV per magnetic atom below the state whose large Cu spins are parallel. The list leaves out further states, from +5.2 up. The atoms that count as magnetic here are half of the Cu.", "This order ends lower than any in the list, after a relaxation that strains the crystal by up to 3.4% and shifts atoms by up to 0.24 Å."]}}